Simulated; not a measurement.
{"material": "amorphous Co₆₂B₂₂Zr₁₆", "nominal_atomic_percent": {"B": 22.0, "Co": 62.0, "Zr": 16.0}, "how_its_cells_were_made": "The learned potential PET-OMat-S 1.0 cooled 4 melts of about 100 atoms (starting temperature 3000 to 3300 K) at 83 to 91 K/ps, with its pressure corrected to DFT's, to 45% of their starting temperature, and then to 300 K in a few ps. VASP, in r²SCAN at one k-point, with collinear spin from a ferromagnetic start, then relaxed each glass's atoms and volume at 0 K. So fast a quench leaves more disorder than a real glass has, and the composition may really crystallise or unmix.", "cell": "Number 4 of 4. One cell's values scatter about the glass's.", "atoms_in_the_cell": {"B": 22, "Co": 62, "Zr": 16}, "structure": {"method": "A learned potential's quench, relaxed in r²SCAN by VASP.", "cubic_cell_side_angstrom": 10.436, "positions_angstrom": {"B": [[5.74, 6.94, 0.24], [5.48, 6.3, 1.89], [1.32, 1.67, 5.9], [8.79, 6.91, 0.27], [8.05, 2.9, 7.27], [8.84, 3.88, 1.38], [3.3, 2.47, 1.76], [9.54, 3.01, 4.38], [8.47, 8.75, 0.19], [1.8, 9.11, 6.43], [9.91, 0.57, 2.24], [1.03, 7.96, 10.12], [6.92, 6.74, 7.66], [6.99, 1.13, 1.13], [7.8, 4.96, 5.24], [8.93, 8.19, 5.65], [1.97, 4.69, 9.96], [5.08, 4.06, 7.99], [6.69, 10.13, 8.03], [0.36, 7.88, 3.14], [1.57, 4.58, 3.57], [5.72, 2.56, 4.8]], "Co": [[0.95, 1.86, 1.77], [7.25, 6.88, 5.62], [2.2, 4.18, 1.58], [4.33, 1.45, 3.61], [0.36, 7.63, 6.86], [9.77, 8.02, 9.14], [6.6, 1.75, 3.14], [0.79, 5.74, 8.44], [0.27, 3.6, 0.17], [7.03, 5.45, 0.92], [9.77, 2.07, 6.17], [2.53, 0.6, 7.3], [3.17, 5.1, 4.49], [8.28, 10.15, 1.58], [10.03, 8.1, 1.3], [7.68, 2.87, 5.26], [10.42, 3.88, 2.75], [7.16, 6.19, 3.37], [7.21, 7.82, 1.6], [3.39, 6.13, 2.01], [1.09, 6.17, 2.5], [3.99, 2.35, 8.61], [8.79, 8.07, 3.5], [7.36, 7.44, 9.49], [0.78, 9.76, 2.79], [8.81, 2.09, 2.68], [5.93, 2.63, 6.83], [0.93, 3.56, 5.17], [9.45, 4.35, 6.75], [0.43, 1.32, 4.09], [3.19, 0.2, 9.65], [5.91, 10.13, 2.46], [4.8, 0.23, 7.98], [9.33, 2.11, 8.6], [5.65, 8.37, 7.8], [0.25, 8.91, 4.93], [9.16, 5.85, 1.92], [8.28, 10.22, 9.28], [6.98, 3.18, 1.13], [5.88, 4.56, 5.0], [7.97, 4.15, 3.29], [1.81, 9.08, 8.61], [2.03, 8.06, 1.41], [8.92, 6.5, 7.34], [2.43, 2.25, 10.38], [0.57, 6.08, 0.24], [1.74, 5.34, 6.34], [4.62, 8.13, 1.89], [3.22, 4.86, 8.29], [3.78, 9.05, 6.57], [2.53, 7.25, 7.29], [6.56, 8.51, 3.95], [4.97, 6.71, 3.86], [2.37, 0.11, 4.95], [7.98, 8.72, 7.32], [7.03, 4.72, 7.16], [4.98, 1.62, 0.99], [4.33, 9.27, 4.08], [7.81, 0.91, 6.97], [5.63, 5.86, 8.95], [2.37, 2.62, 3.53], [9.0, 1.92, 0.39]], "Zr": [[8.64, 4.7, 9.36], [1.19, 3.06, 8.03], [4.48, 4.17, 0.04], [0.36, 10.38, 10.4], [3.57, 2.95, 6.0], [5.73, 0.2, 5.59], [8.57, 0.11, 4.44], [3.07, 10.4, 1.92], [10.23, 10.28, 7.21], [5.03, 3.99, 2.84], [6.61, 2.03, 9.22], [3.33, 7.06, 9.76], [4.67, 6.21, 6.53], [5.85, 9.53, 10.34], [2.47, 7.66, 4.4], [9.97, 5.96, 4.64]]}}, "density": {"method": "The volume that VASP's r²SCAN gave after the learned potential's quench.", "known_error": "Against 31 measured amorphous metals it was 3% high on average, and its root-mean-square error in a change was 9%.", "g_per_cm3": 7.82}}